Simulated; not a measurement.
{"formula": "Ba4SrAl5Ge", "space_group": "P-6m2", "property": "Bader charges", "method": {"name": "r²SCAN, with Bader's analysis of the density", "program": "our DFT code", "known_error": "In our tests on over 100 crystals, our DFT code's and VASP's mean charges of an element differed by 0.01 e in the median, and by about 0.3 e at most, in perchlorates, where our DFT code's match a calculation with all the electrons."}, "notes": ["Sites are numbered by element in the order of the structure's list, and are given only where an element's atoms differ by 0.05 e or more.", "A Bader charge is not an oxidation state: in a salt it's usually smaller, and in an alloy it also counts how the atoms share the space.", "Our own script averages the atoms' charges, and gives any maximum of the density on a bond between two like atoms of a non-metal or metalloid to those atoms.", "Electrons between the atoms, as in an electride, count as an atom's unless the density has a maximum there."], "values": {"mean_charges_e": {"Ba": 1.05, "Sr": 1.29, "Al": -0.66, "Ge": -2.2}, "charges_of_unlike_sites_e": {"Ba1": 1.02, "Ba2": 1.09, "Al1": -0.93, "Al2": -0.48}, "mean_basin_volumes_Å3": {"Ba": 30.0, "Sr": 23.8, "Al": 27.5, "Ge": 55.4}}, "structure": {"cell": {"a": 5.95, "c": 10.991}, "sites": [["Ba", "2g", 0, 0, 0.3191], ["Ba", "2h", "1/3", "2/3", 0.1966], ["Sr", "1e", "2/3", "1/3", 0], ["Al", "2i", "2/3", "1/3", 0.319], ["Al", "3k", 0.4905, 0.5095, 0.5], ["Ge", "1a", 0, 0, 0]], "relaxed_in": "r²SCAN", "starting_structure": "a calculated one from the Open Quantum Materials Database"}, "ground_state": {"method": "r²SCAN", "program": "our DFT code", "energy_above_hull_meV_per_atom": 13, "magnetic_order": "none"}, "run_times": {"this_property": ["Our DFT code, r²SCAN single point with Bader charges (11 atoms, 405 k-points): 36 s on 4 vCPUs (AMD EPYC)."]}}